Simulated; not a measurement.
{"formula": "BaSe2", "space_group": "C2/c", "property": "point defect", "of": {"defect": "F on Se's site"}, "method": {"name": "r²SCAN+rVV10 supercell at one k-point, searched from several starting structures in PBEsol, corrected for its size, and set against HSE06's band edges", "program": "VASP 6.6.1, with our DFT code for the band edges and the permittivity, and pydefect 0.10.1 for the correction", "known_error": "Twenty donors' levels were 0.15 eV from measured ones on average, but the seven deeper than 0.1 eV were 0.4 off and the worst 1.4, and localised holes were up to 0.8 eV too deep; formation energies were 0.5 eV off for Schottky and Frenkel pairs, nearly all in halides, and a like calculation of neutral oxygen vacancies was 0.8 eV off."}, "notes": ["Charges from +1 to −1 were calculated, in a supercell of 48 atoms whose images lie 9.9 Å apart. There, at one mean-value k-point, away from Γ, VASP relaxed eleven defect structures with PBEsol, and then, with r²SCAN+rVV10, the best at each charge that the defect held. A relaxation stops, often at its first step in the second functional, once it is predicted to gain under 4 meV more in the first or 8 meV in the second, and that gain is counted. One that runs out of steps may have up to 50 meV left. The size correction (after Kumagai and Oba) uses a static permittivity of 8.4 to 13.5 by axis.", "F₂ is taken as no richer than at 1000 K and 1 bar, and all else is at 0 K."], "caution": "Some of these results are doubtful; see the notes after them.", "structure": {"cell": {"a": 9.775, "b": 4.915, "c": 9.314, "beta": 117.87}, "sites": [["Ba", "4e", 0, 0.1279, 0.25], ["Se", "8f", 0.1567, 0.3711, 0.0271]], "relaxed_in": "r²SCAN+rVV10", "starting_structure": "a measured one from the Crystallography Open Database"}, "values": {"host_band_gap_eV": 1.64, "stable_charges": [1, 0, -1], "transition_levels": [{"charges": "+1/0", "above_valence_band_eV": null, "below_conduction_band_eV": null}, {"charges": "0/-1", "above_valence_band_eV": 0.57, "below_conduction_band_eV": 1.07}], "formation_energy_with_fermi_level_at_valence_band_top_eV": {"+1": 1.03, "0": 1.39, "-1": 1.96}, "formation_energy_with_fermi_level_in_mid_gap_eV": 1.14, "growth_for_these_energies": {"favours_the_defect": "most", "chemical_potentials_from_elements_at_0_K_eV": {"F": -4.05, "Se": -0.14}, "in_equilibrium_with": ["the phases into which the crystal would decompose, in its place", "solid BaSe from the Materials Project", "solid BaSe₃ from the Materials Project", "solid BaSeF (structure by analogy)"]}, "unpaired_electrons": {"+1": 0, "0": 1, "-1": 0}}, "ground_state": {"method": "r²SCAN+rVV10", "program": "our DFT code", "energy_above_hull_meV_per_atom": 11, "magnetic_order": "none"}, "notes_on_the_results": {"notes": ["Aligned by the mean electrostatic potential, HSE06's valence-band top lies 0.34 eV below r²SCAN+rVV10's, and its conduction-band bottom 0.30 eV above r²SCAN+rVV10's, whose gap is 1.00 eV with the supercell's settings. Unless it is said below, a deep level stays put while those edges move, so its depth changes by that edge's shift.", "The level (+1/0) isn't settled, since if the localised hole comes out too deep, it comes out too near the valence band. The crossing (+1/−1) doesn't depend on that, and lies 0.46 eV above the valence-band top. At the level (0/−1) the hole is localised on and around one Se (one with 4 Ba and 1 Se neighbours), though it is at the point of spreading. Its energy is taken from the orbital that it empties, in the distorted cell with that orbital filled, since r²SCAN would spread it out, and moves with the valence-band top from r²SCAN to HSE06. In our tests holes that spread this far over their neighbours came out 0.2 to 0.3 eV too deep in a cell of the usual size.", "At a charge of +1, it has 3 Ba at 2.59 to 2.86 Å and 1 Se at 3.11 Å, where Se had 2 Se at 2.42 to 3.13 Å (of which 1 Se is now 3.78 Å away), and lies 0.8 Å off the site, and one Se atom has moved 1.1 Å away from the defect's site. At a charge of −1, it has 3 Ba at 2.61 to 2.83 Å and 1 Se at 2.88 Å, where Se had 1 Se at 2.42 Å (of which 1 Se is now 3.27 Å away), and lies 0.9 Å off the site. At a charge of 0 the defect has the localised hole. 25% of its orbital is on one Se, with 56% in all on four more Se, up to 6.8 Å away. The first Se's bond to Se, of 2.67 Å, shortens by 0.11 Å, and its 4 bonds to Ba, of 3.31 to 3.40 Å, change by between −0.04 and +0.23 Å. The Se moves 0.26 Å relative to those neighbours.", "These energies put the crystal 11 meV per atom above its competing phases of other formulas, which is within the functional's error, so it is taken as level with them, which narrows the chemical potentials' range or fixes them.", "The following capture's numbers are only for information, and aren't settled, since the carrier is loosely trapped, and in GaN such a one's emission came out 0.8 eV too low. At a charge of 0 the defect can capture an electron from the conduction-band bottom, which frees 1.07 eV. The atoms then move, by 4.6 amu^½ Å in mass-weighted distance, and give 0.51 eV to phonons, so the emission peaks at 0.56 eV. Of that relaxation, 0.13 eV is the correction for the cell's size, mostly for the ions' polarisation beyond it. The motion and its forces are only those within the cell. By the forces that set off that motion, the phonons' mean energy is 18 meV, and so the Huang–Rhys factor is 28. That makes the band 0.22 eV wide at half its height in the cold, and 0.39 eV at 300 K. The two states' parabolas cross 0.16 eV up, which is the classical barrier to capture without light. Any error in HSE06's gap passes into these energies.", "These numbers aren't settled, and are only for information. Counted from the valence-band top, the runs put the level (+1/0) at 0.36 eV.", "The charge 0 is stable by only 0.10 eV, which is within this method's error, so it may not be stable at all. Only the nearest neighbours are listed, so longer bonds may be left out.", "The remaining notes are on the crystal's structure and ground state.", "At its size, the gap in r²SCAN+rVV10 is typically 20 to 40% too narrow, by our tests, and can be under half the real one."]}, "run_times": {"this_property": ["Our DFT code, r²SCAN single point, 2 runs (6 atoms): 7 s (60 k-points) and 14 s (240 k-points) on 4 vCPUs (AMD EPYC).", "Our DFT code, r²SCAN single point with band energies, 5 runs (6 atoms): from 6 s (60 k-points, bands at 15 k-points) to 15 s (60 k-points, bands at 103 k-points) on 4 vCPUs (AMD EPYC), summing to 53 s.", "Our DFT code, HSE06 single point with band energies (6 atoms, 81 k-points, bands at 7 k-points): 2.0 min on 16 vCPUs (AMD EPYC).", "Our DFT code, r²SCAN DFPT Γ-point phonons, permittivity and Born charges with their ground state (6 atoms, 120 k-points, 800-point k-mesh for the density and further k-points of its own for the field's response): 2.3 min on 16 vCPUs (AMD EPYC).", "pydefect, finite-size charge corrections, 26 runs: 2 to 5 s each on 4 vCPUs (AMD EPYC), summing to 82 s.", "Its runs, timed or not, include those on the perfect crystal, and any on an element, but not those behind its hull of competing phases."]}}